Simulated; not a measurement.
{"formula": "YPt2Zn2", "space_group": "I4/mmm", "property": "Bader charges", "method": {"name": "r²SCAN, with Bader's analysis of the density", "program": "our DFT code", "known_error": "In our tests on over 100 crystals, our DFT code's and VASP's mean charges of an element differed by 0.01 e in the median, and by about 0.3 e at most, in perchlorates, where our DFT code's match a calculation with all the electrons."}, "notes": ["A Bader charge is not an oxidation state: in a salt it's usually smaller, and in an alloy it also counts how the atoms share the space.", "Our own script averages the atoms' charges, and gives any maximum of the density on a bond between two like atoms of a non-metal or metalloid to those atoms.", "Electrons between the atoms, as in an electride, count as an atom's unless the density has a maximum there.", "The values leave out spin–orbit coupling."], "values": {"mean_charges_e": {"Y": 1.87, "Pt": -1.35, "Zn": 0.42}, "mean_basin_volumes_Å3": {"Y": 14.7, "Pt": 24.7, "Zn": 13.1}}, "structure": {"cell": {"a": 3.811, "c": 12.43}, "sites": [["Y", "2a", 0, 0, 0], ["Pt", "4e", 0, 0, 0.3911], ["Zn", "4d", 0, 0.5, 0.25]], "relaxed_in": "r²SCAN", "starting_structure": "a calculated one from the Open Quantum Materials Database"}, "ground_state": {"method": "r²SCAN", "program": "our DFT code", "energy_above_hull_meV_per_atom": 18, "magnetic_order": "none"}, "run_times": {"this_property": ["Our DFT code, r²SCAN single point with Bader charges (5 atoms, 972 k-points): 14 s on 4 vCPUs (AMD EPYC)."]}}